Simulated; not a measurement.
{"property": "migration barrier of a dopant or an impurity", "host": "GeO2", "host_structure": "rutile", "guest": "Fe", "defect": "interstitial Fe", "charge": 2, "unpaired_electrons": 0, "choice_of_charge": "A rough first look in r²SCAN tried the charges +3, +2, +1 and 0, and set aside 0, for which it had no lowest form that held its carriers. This one was taken as the lowest of the rest over part of the gap. It needn't be the stable one at a given Fermi level.", "definition": "The highest point of the lowest path that was found on which the guest can travel without end in at least one direction, counted from the defect's lowest form (a form is a relaxed local minimum), at a fixed charge and spin. As for diffusion in equilibrium, the path needn't pass through that form, though a guest that starts there has to get out of it first. The guest may take a host atom's site while that atom stays beside it (within 3.3 Å for the lowest form, unless the path has a lower one, and about 4.7 Å on the way, or 0.3 Å more in the larger cell). It leaves out the energy to form the defect, and any trapping at others.", "method": "Plane-wave PAW DFT in our DFT code, on the host's r²SCAN lattice, with the supercell fixed and all atoms free. Forms were relaxed from many starts and joined by climbing-image elastic bands, in r²SCAN at 420 eV, in 96 sites with one mean-value k-point. The search then went on from its low forms and hops in 288 sites with one mean-value k-point. In all it took 245 relaxations and 230 bands in r²SCAN. r²SCAN's barrier is from single points on the deciding structures, at 520 eV with 2×2×2 k-points. HSE06's adds to each of those the change from r²SCAN to HSE06 in the 96-site cell, where both relaxed the forms and the bands. HSE06 had no search of its own. The barrier has no spin polarisation. Single points at 420 eV, with the searches' k-points, then tested the lowest form and the highest saddle against r²SCAN's triplet and, if that lay under 2.5 eV above, against a start with opposite spins. Warnings about magnetism can come from those. A charged cell has a uniform background, and no correction, which would nearly cancel in a barrier. There is no zero-point, thermal, spin–orbit or added dispersion term.", "known_errors": "Against measured barriers of interstitials, r²SCAN missed 13 in covalent semiconductors, mostly silicon, by 0.11 eV on average (at worst 0.75 too low); 5 of H, Li and He in TiO₂, SnO₂ and In₂O₃ by 0.42 eV on average (at worst 1.15 too low); and 10 loosely measured ones, most in nitrides, by 0.43 eV on average (at worst 1.15 too low). HSE06 did about as well. None was of a halogen or in HfO₂, ZrO₂ or Al₂O₃, and a measured barrier can include trapping or be along a harder direction. The search can miss a lower form or path. A second one, with other random starts and twice the effort, moved 3 of 97 barriers by over 0.1 eV. VASP, on the same structures, came within 0.02 eV of 18 r²SCAN barriers of closed-shell defects in hosts with a gap, on average, and 0.11 at worst.", "doubts": ["Some of these results are doubtful; see the notes after them."], "migration_barrier_eV": {"r2SCAN": 2.79, "HSE06": null}, "r2SCAN_barrier_is_for_travel": "along [0 0 1]", "why_null": {"HSE06": "Its elastic band in the smaller cell didn't converge to a saddle."}, "directions": {"about": "These are r²SCAN's as relaxed, and those by extent count from form A. Directions and planes are in the conventional cell, and stand for their equivalents, which together may span more dimensions than one path does. All but the lowest had a lighter search, and so are upper bounds.", "r2SCAN_barriers_by_extent_of_travel_eV": {"along [0 0 1]": 2.79, "in all three dimensions": 3.02}}, "path": {"about": "Structures and energies here are r²SCAN's as relaxed, before the final single points, and energies count from form A. A letter stands for all of a form's copies by symmetry, and a hop may be taken either way. Up to five of the lowest forms are listed, with those on the path. Other atoms than those named may lie well off their sites.", "forms": {"A": {"r2SCAN_energy_eV": 0.0, "is": "Fe between the sites. Nearest to the guest are 6 O at 1.85 to 2.00 Å."}, "B": {"r2SCAN_energy_eV": 1.9, "is": "Fe on a site of Ge, with a displaced Ge atom 2.3 Å from it. Nearest to the guest are 6 O at 1.86 to 2.12 Å and 1 Ge at 2.26 Å."}, "C": {"r2SCAN_energy_eV": 2.35, "is": "Fe on a site of Ge, with a displaced Ge atom 2.6 Å from it. Nearest to the guest are 6 O at 1.90 to 2.10 Å."}, "D": {"r2SCAN_energy_eV": 2.43, "is": "Fe on a site of Ge, with a displaced Ge atom 3.2 Å from it. Nearest to the guest are 6 O at 1.94 to 1.98 Å."}, "E": {"r2SCAN_energy_eV": 2.73, "is": "Fe between the sites. Nearest to the guest are 2 O at 1.80 Å and 4 O at 2.05 to 2.13 Å."}}, "hops": [{"hop": 1, "between": ["A", "A"], "largest_moves": "Fe by 1.4 Å", "r2SCAN_energies_along_it_eV": [0.0, 0.63, 2.79, 0.61, 0.0], "is_the_highest": true, "its_moments_or_occupations_change_on_the_way": true}], "a_sequence_of_hops_that_repeats": [1], "at_the_highest_saddle": "Nearest to the guest are 4 O at 1.81 to 2.01 Å."}, "other_spins_with_energies_over_this_lowest_form": [{"unpaired_electrons": 4, "lowest_form_eV": {"r2SCAN": 0.11}, "top_of_its_path_eV": {"r2SCAN": 0.62}}, {"unpaired_electrons": 2, "lowest_form_eV": {"r2SCAN_in_the_smaller_cell": 0.33}, "top_of_its_path_eV": {"r2SCAN_in_the_smaller_cell": 1.18}}], "r2SCAN_as_relaxed_by_sites_in_the_supercell_eV": {"96": 2.76, "288": 2.79}, "structures": {"about": "The cells are the host's r²SCAN ones. The atoms are those within 4.5 Å of the guest, in Å from it, as r²SCAN relaxed them. The saddle needn't lie beside the lowest form.", "space_group": "P4_2/mnm (136)", "conventional_cell_ang": [[4.41, 0.0, 0.0], [0.0, 4.41, 0.0], [0.0, 0.0, 2.87]], "supercell_ang": [[8.821, 8.821, 8.609], [8.821, -8.821, -8.609], [-8.821, 8.821, -8.609]], "lowest_form": ["Fe 0.00 0.00 0.00", "O 0.93 1.60 0.00", "O -0.93 -1.60 0.00", "O 1.25 -0.81 -1.33", "O 1.25 -0.81 1.33", "O -1.25 0.81 -1.33", "O -1.25 0.81 1.33", "Ge 2.44 -0.05 0.00", "Ge -2.45 0.05 0.00", "Ge 0.02 2.40 1.45", "Ge -0.03 -2.40 1.45", "Ge 0.02 2.40 -1.45", "Ge -0.03 -2.40 -1.45", "O 0.85 1.39 2.83", "O 0.85 1.40 -2.83", "O 0.89 -3.14 0.00", "O -0.86 -1.39 2.83", "O -0.90 3.14 0.00", "O -0.86 -1.40 -2.83", "O 3.07 0.85 -1.44", "O 3.07 0.85 1.44", "O -3.08 -0.85 -1.44", "O -3.08 -0.85 1.44", "Ge 2.17 0.02 -2.86", "Ge 2.17 0.02 2.86", "Ge -2.18 -0.02 -2.86", "Ge -2.17 -0.02 2.86", "O 3.58 -1.42 0.00", "O -3.59 1.42 0.00", "O 1.36 3.66 1.44", "O 1.36 3.66 -1.44", "O -1.37 -3.66 1.44", "O -1.37 -3.66 -1.44", "O 0.88 -3.09 -2.87", "O 0.88 -3.09 2.87", "O -0.89 3.08 -2.87", "O -0.89 3.08 2.87"], "highest_saddle": ["Fe 0.00 0.00 0.00", "O 1.61 -0.54 -0.64", "O -1.17 -1.13 0.84", "O -1.45 1.13 -0.58", "O 0.84 1.70 0.65", "Ge -0.12 -2.17 -0.71", "O 1.23 -0.47 2.01", "O -0.89 -0.98 -2.06", "Ge 2.48 0.35 0.75", "Ge -2.52 0.34 0.82", "O 0.79 1.66 -2.06", "Ge 0.00 2.72 -0.70", "O -1.44 1.17 2.16", "Ge -0.10 -1.93 2.22", "O 0.76 -2.77 0.77", "Ge 2.26 0.37 -2.14", "Ge -2.34 0.32 -2.11", "O -3.20 -0.53 -0.67", "Ge -0.08 2.55 2.18", "O 3.13 1.26 -0.70", "O 0.81 -2.75 -2.13", "O -0.91 3.40 0.75", "O -1.48 -3.30 -0.68", "O 1.32 -0.51 -3.52", "O 3.63 -1.03 0.77", "O -0.92 -1.01 3.62", "O 3.04 1.21 2.21", "O -1.41 1.18 -3.51", "O -3.22 -0.51 2.26", "Ge -0.05 -1.84 -3.55", "O 0.78 1.66 3.58", "O -0.93 3.39 -2.11", "O -3.68 1.72 0.77", "O -1.43 -3.26 2.19", "Ge 2.12 0.33 3.60", "O 1.34 3.94 -0.68", "O 3.56 -1.01 -2.11", "Ge -2.27 0.35 3.64", "Ge -0.05 2.52 -3.54", "O 3.02 -3.21 -0.67"]}, "notes_on_the_results": {"doubts": ["At the highest saddle the closed shell isn't the lowest electronic state. With opposite spins free to part, and no net moment, a single point is lower in r²SCAN by 1.08 eV; in HSE06, on r²SCAN's structure in the smaller cell, by 1.07 eV. In r²SCAN a state with two unpaired electrons is 1.23 eV lower than the closed shell. The barrier as calculated is the closed shell's, and so may be too high.", "If the spin changes on the way, to 4 unpaired electrons, the barrier in r²SCAN could be as low as 0.62 eV. The crossing between the spins wasn't calculated.", "If the spin changes on the way, to 2 unpaired electrons, the barrier in r²SCAN in the smaller cell could be as low as 1.18 eV. The crossing between the spins wasn't calculated."]}, "warnings_in_any_run_including_those_set_aside": {"cutoff_below_recommended": "The cutoff of 420 eV is below the recommended 500 eV.", "changed_orbitals": "An atom's p, d or f electrons moved to other orbitals or atoms between two SCF runs.", "neb_electronic_states": "The barrier may be based on energies from two different electronic states.", "band_order_not_read": "Two electronic states cross at the path's highest point.", "neb_end_point": "The last end point is at least 0.119 eV higher than another geometry on the same side of the energy maximum, so the barrier from this end point is underestimated.", "barrier_in_doubt": "The barrier may be inaccurate.", "changed_spin": "The magnetic moment of an atom or the cell changed by 0.5 Bohr magnetons between two SCF runs.", "lost_moment": "An atom or the cell lost its initial magnetic moment."}, "run_times": ["a first look at one charge, with several r²SCAN relaxations side by side, in our DFT code (97 atoms): 622 s on 16 vCPUs (AMD EPYC).", "a stretch of the search, which is many r²SCAN relaxations and elastic bands, in our DFT code, 12 runs (97 to 289 atoms): 1,767 to 8,582 s each on 16 vCPUs (AMD EPYC).", "r²SCAN single point, in our DFT code, 12 runs (97 atoms): 13 to 48 s each on 16 vCPUs (AMD EPYC).", "r²SCAN single point, at the higher cutoff and on the finer mesh, in our DFT code, 5 runs (289 atoms): 340 to 785 s each on 16 vCPUs (AMD EPYC).", "relaxations in r²SCAN and then in HSE06, in our DFT code, 3 runs (97 atoms): 89 to 370 s each on 16 vCPUs (AMD EPYC).", "elastic bands in r²SCAN and then in HSE06, with their ends' relaxations, in our DFT code, 2 runs (97 atoms): 682 to 1,744 s each on 16 vCPUs (AMD EPYC).", "HSE06 single point, in our DFT code, 2 runs (97 atoms): 94 to 213 s each on 16 vCPUs (AMD EPYC).", "r²SCAN single points that test a closed shell against spin-polarised states, in our DFT code (289 atoms): 1,351 s on 16 vCPUs (AMD EPYC).", "r²SCAN and HSE06 single points that test a closed shell against spin-polarised states, in our DFT code, 2 runs (97 atoms): 665 to 666 s each on 16 vCPUs (AMD EPYC).", "a stretch of the search, which is many r²SCAN relaxations and elastic bands, in our DFT code (289 atoms): 6,503 s on 32 vCPUs (AMD EPYC)."]}